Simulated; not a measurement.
{"formula": "KMnHP3O10", "space_group": "C2/c", "property": "altermagnetism and spin splitting", "method": {"name": "r²SCAN+U (U = 1.7 eV on Mn)", "program": "dft", "known_error": "Its classing of a given order agreed with a second analysis for all 137 antiferromagnets in our tests, so it is as sure as the calculated order and structure."}, "notes": ["The remaining notes are on the crystal's structure and ground state.", "In our tests on oxides, the gap in r²SCAN with a U missed measured ones by 0.5 eV on average, and was about as often too wide as too narrow.", "r²SCAN+U can choose the wrong magnetic order, or give one to a crystal that really has none."], "structure": {"cell": {"a": 12.197, "b": 8.177, "c": 9.253, "beta": 109.55}, "sites": [["K", "4e", 0, 0.0503, 0.25], ["Mn", "4c", 0.25, 0.25, 0], ["H", "4d", 0.25, 0.25, 0.5], ["P", "4e", 0, 0.6289, 0.25], ["P", "8f", 0.2078, 0.431, 0.294], ["O", "8f", 0.0654, 0.278, 0.8911], ["O", "8f", 0.0842, 0.4908, 0.6999], ["O", "8f", 0.18, 0.2859, 0.3788], ["O", "8f", 0.2161, 0.0599, 0.1], ["O", "8f", 0.2367, 0.1127, 0.8242]], "relaxed_in": "r²SCAN+U (U = 1.7 eV on Mn)", "starting_structure": "a calculated one from the Materials Project"}, "values": {"is_altermagnet": false, "largest_spin_moment_within_a_sphere_μB": 3.37, "best_other_order_less_best_altermagnet_meV_per_magnetic_atom": -6.4}, "ground_state": {"method": "r²SCAN+U", "program": "dft", "energy_above_hull_meV_per_atom": 0, "magnetic_order": "antiferromagnetic"}, "notes_on_the_results": {"notes": ["In the calculated order, spins are parallel out to 6.17 Å, and opposed in all of the Mn–Mn pairs at 6.30 Å and in all at 7.34 Å. The real crystal's pattern can be another.", "It isn't an altermagnet, since a translation takes one spin's atoms to the other's, which makes the two spins' bands the same at every k-point. Of the orders that were searched, the best altermagnet lies 6.4 meV per Mn higher. That compares the best order of each sort on the structure and k-points of the search's rougher runs, and so leaves out what each gains by relaxing."]}}